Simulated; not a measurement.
{"formula": "RbRuHCl6", "space_group": "P-1", "property": "effective masses", "method": {"name": "r²SCAN+rVV10 without spin–orbit coupling or phonons, as the bare bands' conductivity masses, averaged over each edge's carriers at 300 K", "program": "The DFT code and BoltzTraP2 26.3.1"}, "notes": ["A carrier's mass is the harmonic mean over directions.", "The distance to the next band is the least at one k-point, among the states within 0.1 eV of the edge.", "The moments are held in their order, which a real crystal may have lost at 300 K. Another order, even of nearly the same energy, can halve or double a heavy mass.", "The remaining notes are on the crystal's structure and ground state.", "Without a U, the gap in r²SCAN+rVV10 of a compound with moments on an open d shell can be several times too narrow.", "r²SCAN+rVV10 can choose the wrong magnetic order, or give one to a crystal that really has none."], "caution": "Some of these results are doubtful; see the notes after them.", "values": {"electron_mass_mₑ": 8.9, "electron_masses_by_direction_mₑ": {"at 8° from [10−1]": 4.1, "at 10° from the normal to the ac plane": 14, "at 6° from [101]": 49}, "electron_density_of_states_mass_mₑ": 8.7, "effective_density_of_conduction_states_at_300_K_per_cm3": 6.4e+20, "distance_to_the_next_conduction_band_of_its_spin_eV": 0.15, "hole_mass_mₑ": 11, "hole_masses_by_direction_mₑ": {"at 13° from b": 5.8, "at 18° from [11−1]": 13, "at 5° from [101]": 33}, "hole_density_of_states_mass_mₑ": 11, "effective_density_of_valence_states_at_300_K_per_cm3": 9.1e+20, "distance_to_the_next_valence_band_of_its_spin_eV": 0.41}, "structure": {"cell": {"a": 5.974, "b": 5.98, "c": 6.19, "alpha": 78.11, "beta": 77.18, "gamma": 94.43}, "sites": [["Rb", "1a", 0, 0, 0], ["Ru", "1h", 0.5, 0.5, 0.5], ["H", "1g", 0, 0.5, 0.5], ["Cl", "2i", 0.159, 0.3143, 0.4447], ["Cl", "2i", 0.2865, 0.5661, 0.8344], ["Cl", "2i", 0.4323, 0.848, 0.2924]], "relaxed_in": "r²SCAN+rVV10", "starting_structure": "a calculated one from the Alexandria database"}, "ground_state": {"method": "r²SCAN+rVV10", "program": "dft", "energy_above_hull_meV_per_atom": 41, "magnetic_order": "antiferromagnetic"}, "notes_on_the_results": {"notes": ["The gap of these bands, 0.45 eV, is well under HSE06's, 1.66, so their edges may be other states than the real ones, or have other shapes.", "The magnetic cell is twice as large as the crystal's primitive cell. That folds the bands, so the next band can be the same one, brought from another wavevector.", "The remaining notes are on the crystal's structure and ground state.", "The ground state leaves out spin–orbit coupling, which is strong on Ru, and can change or remove the moments, and with them the order and any gap."], "on_the_method": {"known_error": "We have no test on magnets or on bands as narrow as its electrons' and holes', whose masses depend strongly on the functional, and whose real carriers often hop as small polarons."}}, "run_times": {"this_property": ["r²SCAN+rVV10 single point with band energies, 5 runs (18 atoms, 100 k-points, spin-polarised): from 19 s (bands at 71 k-points) to 68 s (bands at 320 k-points) on 16 vCPUs, summing to 3.8 min.", "BoltzTraP2, band interpolation and Boltzmann transport (18 atoms, 8 bands, 338 irreducible k-points): 4 s on 4 vCPUs (AMD EPYC).", "Together these used 61 vCPU-minutes."]}}